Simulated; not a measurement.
{"formula": "Pt8InGa2", "space_group": "C2/m", "property": "relaxed structure and formation energy", "method": {"name": "r²SCAN", "program": "our DFT code", "known_error": "On alloys and other crystals with few anions or none in our tests, it missed measured formation enthalpies by 0.05 eV per atom and volumes by 1.5% on average. Its competing phases and elements may have used any of our builds. Put on one zero, their energies agreed within 0.13 meV per atom in nine of ten, but about one magnetic run in fifty ended in another state."}, "notes": ["A learned potential took the relaxation's first steps, and DFT finished it. No distortion of lower symmetry was looked for, except any that an order of spins or orbitals brings, so the crystal may be unstable against one.", "The values with spin–orbit coupling rest on a further run, with no atom moved. All the others leave it out. In our tests on six compounds, our DFT code and VASP differed by 0.01 eV per atom on average in the coupling's effect on the formation energy.", "The hull is built from a list of measured and predicted phases of these elements, in the same method. Most of those were relaxed by a learned potential and then loosely by DFT, which in a few left the potential's cell as it was.", "In our tests the cohesive energies of 22 transition metals missed by 0.4 eV per atom on average, and a compound carries its elements' errors in proportion.", "The states at the Fermi level are averaged over about 0.1 eV.", "A label such as Pt1 counts that element's sites, in the structure's order.", "The formation energy is relative to fcc Pt, tetragonal In and α-Ga.", "Our list of phases has no other structure of this formula, so none was compared."], "values": {"formation_energy_eV_per_atom": -0.41, "energy_above_hull_meV_per_atom": 80, "cohesive_energy_eV_per_atom": 5.28, "band_gap_eV": 0.0, "states_at_fermi_level_per_eV_per_atom": 0.57, "unenhanced_sommerfeld_coefficient_mJ_per_K2_per_mol_of_atoms": 1.34, "density_g_per_cm3": 17.57, "volume_Å3_per_atom": 15.6, "magnetic_order": "none", "formation_energy_with_spin_orbit_eV_per_atom": -0.377, "band_gap_with_spin_orbit_eV": 0.0, "states_at_fermi_level_with_spin_orbit_per_eV_per_atom": 0.56, "dimensions_of_bonding": 3, "is_polar": false, "nearest_neighbours_Å": {"Pt–Ga": 2.53, "Pt–In": 2.72}, "neighbours": {"Pt1": "3 Ga (2 at 2.64 and 1 at 3.11 Å), 8 Pt at 2.79 to 2.87 Å and 1 In at 2.89 Å", "Pt2": "3 Ga (1 at 2.53 and 2 at 2.78 Å), 1 In at 2.72 Å and 8 Pt at 2.79 to 2.90 Å [cuboctahedron]", "Pt3": "3 Ga (1 at 2.55 and 2 at 2.62 Å), 7 Pt at 2.79 to 3.17 Å and 2 In at 3.04 Å", "Pt4": "1 Ga at 2.63 Å, 9 Pt at 2.78 to 3.17 Å and 2 In at 2.82 Å [cuboctahedron]", "In": "12 Pt at 2.72 to 3.04 Å [cuboctahedron]", "Ga": "10 Pt at 2.53 to 3.11 Å"}, "shortest_distances_of_other_pairs_Å": {"Ga–Ga": 3.28, "In–Ga": 3.96, "In–In": 3.97}, "lowest_mixture_of_other_formulas": [{"formula": "Pt3Ga", "space_group": "P4/mbm", "share_of_atoms": 0.727, "formation_energy_eV_per_atom": -0.48, "structure_is_from": "the Materials Project"}, {"formula": "Pt3In2", "space_group": "P6_3/mmc", "share_of_atoms": 0.151, "formation_energy_eV_per_atom": -0.583, "structure_is_from": "the Materials Project"}, {"formula": "Pt3In", "space_group": "Pm-3m", "share_of_atoms": 0.121, "formation_energy_eV_per_atom": -0.433, "structure_is_from": "the Materials Project"}], "energy_above_that_mixture_meV_per_atom": 80}, "structure": {"cell": {"a": 14.319, "b": 3.965, "c": 6.38, "beta": 108.71}, "sites": [["Pt", "4i", 0.0957, 0, 0.4729], ["Pt", "4i", 0.1781, 0, 0.934], ["Pt", "4i", 0.3413, 0, 0.7576], ["Pt", "4i", 0.4577, 0, 0.2714], ["In", "2a", 0, 0, 0], ["Ga", "4i", 0.2854, 0, 0.3354]], "relaxed_in": "r²SCAN", "before_relaxation": {"source": "a calculated one from the Alexandria database", "space_group": "C2/m", "cell": {"a": 14.415, "b": 4.002, "c": 6.445, "beta": 108.72}, "sites": [["Pt", "4i", 0.0955, 0, 0.4721], ["Pt", "4i", 0.1783, 0, 0.934], ["Pt", "4i", 0.3422, 0, 0.76], ["Pt", "4i", 0.4572, 0, 0.2718], ["In", "2a", 0, 0, 0], ["Ga", "4i", 0.2847, 0, 0.3371]]}}, "notes_on_the_results": {"notes": ["No lower state came from starting with parallel spins."]}, "run_times": {"relaxation_and_ground_state": ["The learned potential PET-MAD, first guess at the structure, which DFT may not use (11 atoms): 9 s on 4 vCPUs (Intel Xeon).", "Our DFT code, r²SCAN single point, 2 runs (11 atoms): 18 s (200 k-points, light settings) and 32 s (60 k-points, spin-polarised) on 4 vCPUs (AMD EPYC).", "Our DFT code, r²SCAN single point, 3 runs (11 atoms): from 6 s to 8 s (both of those: 200 k-points, spin-polarised, light settings) on 16 vCPUs (AMD EPYC), summing to 22 s.", "Our DFT code, r²SCAN relaxation (11 atoms, 240 k-points, 7 steps): 12 s on 16 vCPUs (AMD EPYC).", "Our DFT code, r²SCAN single point with band energies (11 atoms, 270 k-points, bands at 348 k-points): 22 s on 16 vCPUs (Intel Xeon).", "Our DFT code, r²SCAN single point with density of states (11 atoms, 120 k-points, 960-point k-mesh for the density of states): 12 s on 16 vCPUs (AMD EPYC).", "Our DFT code, r²SCAN+SOC single point with density of states (11 atoms, 120 k-points, 960-point k-mesh for the density of states): 71 s on 16 vCPUs (Intel Xeon).", "Together these used 41 vCPU-minutes."]}}